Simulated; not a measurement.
{"formula": "Cs2AgBiCl6", "space_group": "Fm-3m", "property": "electronic permittivity and Born charges", "method": {"name": "HSE06 perturbation theory, with the ions held, on the structure from r²SCAN+rVV10", "program": "dft", "known_error": "In our tests of HSE06 on 19 crystals without moments, the electronic permittivity was typically 2% from the measured one, and at worst 35% too low."}, "notes": ["The indices and the reflectance, at normal incidence, hold well below the gap and above the vibrations, and the polarisability is by Clausius and Mossotti's relation.", "Tensors have x along a and y in the plane of a and b, and a Born tensor is that of the atom at its site's listed position, with a row for each direction of the field.", "The structure's stability wasn't tested in HSE06.", "The values leave out spin–orbit coupling.", "The remaining notes are on the crystal's structure and ground state.", "r²SCAN+rVV10 puts Cu's and Ag's filled d levels too high, so such a compound's gap is typically 1 to 2 eV too narrow, and can close.", "With spin–orbit coupling a gap in r²SCAN+rVV10 is usually too narrow, so it needn't be nearer the real one than the gap without."], "values": {"electronic_permittivity": 3.67, "refractive_index": 1.92, "principal_refractive_indices": [1.916, 1.916, 1.916], "birefringence": 0.0, "reflectance_below_the_gap": 0.099, "electronic_polarisability_Å3_per_formula_unit": 34.6, "electronic_permittivity_tensor": [[3.67, 0, 0], [0, 3.67, 0], [0, 0, 3.67]], "born_charges_e": [{"site": "Cs", "mean": 1.33}, {"site": "Ag", "mean": 1.62}, {"site": "Bi", "mean": 4.61}, {"site": "Cl", "mean": -1.48, "tensor": [[-2.88, 0, 0], [0, -0.78, 0], [0, 0, -0.78]]}]}, "structure": {"cell": {"a": 10.719}, "sites": [["Cs", "8c", 0.25, 0.25, 0.25], ["Ag", "4a", 0, 0, 0], ["Bi", "4b", 0.5, 0.5, 0.5], ["Cl", "24e", 0.2486, 0, 0]], "relaxed_in": "r²SCAN+rVV10", "starting_structure": "a measured one from the Crystallography Open Database"}, "ground_state": {"method": "r²SCAN+rVV10", "program": "dft", "energy_above_hull_meV_per_atom": 0, "magnetic_order": "none"}, "run_times": {"this_property": ["HSE06 single point (10 atoms, 2×2×2 k-mesh): 4 s on 16 vCPUs (AMD EPYC).", "HSE06 DFPT permittivity and Born charges with their ground state (10 atoms, 2×2×2 k-mesh, 4×4×4 k-mesh for the field's response in a reduced basis, 6×6×6 k-mesh for the sum of the electric susceptibility, 2×2×2 k-mesh for the exact exchange in that response): 7.7 min on 16 vCPUs (Intel Xeon).", "Together these used 2.1 vCPU-hours."]}}